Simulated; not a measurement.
{"property": "adsorption energy", "adsorbate": "CF", "adsorbate_name": "carbon monofluoride", "adsorbate_formula": "CF", "surface": "bare C54-TiSi₂(001)", "series": ["Adsorption of CFx on bare C54-TiSi₂(001), changing the number of F", "Adsorption of CF on bare silicides and aluminides, changing the compound"], "definition": "The energy of the slab with one adsorbate, less those of the relaxed clean slab and the free adsorbate, so that a negative one means binding. It has no zero-point, thermal or spin–orbit term.", "method": "Plane-wave PAW DFT, with a dipole correction and Gaussian smearing of 0.2 eV, extrapolated to none. r²SCAN+rVV10 relaxed the slabs at a cutoff of 570 eV with a shifted 2×2 mesh, and their energies are single points with a Γ-centred 3×3 mesh. rev-vdW-DF2, vdW-DF2, optB88-vdW and RPBE each relaxed the lowest structure and its references again, with no search of its own (so a looser form may be lower in it) and with the slab scaled to its own lattice, at 510 eV (570 for vdW-DF2 and optB88-vdW). The free adsorbate is in a box, at Γ with 0.01 eV of smearing. The DFT code's cutoffs are the middle of a smooth edge, and its single points have its search for lower electronic states. The slab's runs have no spin, and that with the adsorbate was tested for a magnetic state.", "slab": "The slab was cut from the bulk crystal, with 4 atomic layers. The lowest 2 are held at the bulk's places. Its cell has 32 Ti and 64 Si, and one adsorbate on one side, which is 0.64 per nm².", "search": "The learned potential PET-MAD with D3 and another learned potential proposed poses from 208 starts and 24 further moves. DFT took a few steps in 10 trials, and went on to relax 4. The search was for the whole molecule, and didn't look for its reactions, whose products may lie much lower. Starts were put in contact, so a barrier may lie between the gas and a structure here.", "known_errors": "This sort of face wasn't checked against measurements. On others r²SCAN+rVV10 mostly bound small adsorbates too strongly, with mean errors of 23% for atoms, radicals and CO on bare metals, 31% for other molecules there and 41% on bare conducting compounds. Against the RPA on its own structures, on Cu, Ru, Mo and TiN, r²SCAN+rVV10 bound molecules more strongly by 0.42 eV on average (44%, in 38 cases), and atoms and radicals by 0.45 eV (12%, in 17). rev-vdW-DF2 did so by 21% and 13%. In 70 random cases, two searches that were at least as thorough as this one differed by over 0.05 eV in five (by up to 1.2 eV, or about 50%), and in a sixth only one of them found a minimum with the molecule whole. So a lower structure is missed in a few per cent or more. In 25 cases, 1.3 to 2 times the area moved the energy by 0.02 eV on average (1%), and 0.19 at most. On ten metallic faces two more held layers moved CO's and O's energies by 0.06 eV on average (2%), and by 0.13 at most.", "notes": ["This four-layer slab takes a slight (2×1) distortion, which is calculated and not a measured one.", "The energies here count from a higher, metastable form."], "doubts": ["Some of these results are doubtful; see the notes after them."], "adsorption_energy_eV": {"r²SCAN+rVV10": -5.25, "rev-vdW-DF2": -5.15, "vdW-DF2": null, "optB88-vdW": -5.12, "RPBE": -4.62}, "why_null": {"vdW-DF2": "The slab doesn't keep its form in that functional, where atoms of the clean one moved by up to 1.4 Å."}, "agreement": "The 4 functionals agree on the sign. They span 0.63 eV, or 12% of r²SCAN+rVV10's value.", "lower_product_from_another_start": {"about": "So in r²SCAN+rVV10 the whole adsorbate is at best metastable. The barrier to this wasn't calculated and may be high, and other products may lie lower.", "binding": "It is split into C (bonded to the surface's Si and Ti) and F (bonded to the surface's Ti). Within the adsorbate 1 C–F bond opened.", "energy_from_the_same_zero_eV": {"r²SCAN+rVV10": -7.78, "rev-vdW-DF2": -7.55, "vdW-DF2": null, "optB88-vdW": -7.55, "RPBE": -6.93}, "why_null": {"vdW-DF2": "The slab doesn't keep its form in that functional, where atoms of the clean one moved by up to 1.4 Å."}}, "in_r²SCAN+rVV10": {"geometry": {"about": "A bond here is a distance within 0.4 Å of the sum of two covalent radii, or 0.3 Å with H.", "binding": "Its C is bonded to 2 Si and 2 Ti of the surface.", "bonds_to_the_surface": {"adsorbate C to surface Si": {"ang": [1.86, 1.86], "bond_index_ICOBI": [0.9, 0.88]}, "adsorbate C to surface Ti": {"ang": [2.45, 2.45], "bond_index_ICOBI": [0.31, 0.32]}}, "height_of_its_lowest_C_over_the_outermost_Si_and_Ti_ang": 0.93, "its_most_changed_bonds_free_and_adsorbed_ang": {"C–F": [[1.275, 1.404]]}, "largest_move_in_the_slab_but_for_H_ang": {"Si": 0.3}, "shortest_distance_to_its_periodic_images_ang": 12.55}, "parts_of_the_energy_eV": {"straining_the_slab": 0.17, "straining_the_adsorbate": 0.28, "joining_the_two_in_those_shapes": -5.7}, "rVV10's_term_within_the_whole_eV": -0.14, "bader_charges_e": {"net_on_the_adsorbate's_atoms": -2.03, "at_its_closest_bonds_before_and_after": {"surface Si": [-0.58, 0.32], "adsorbate C": [0.68, -1.36], "surface Ti": [1.23, 1.28]}}, "dipole_of_the_free_adsorbate_debye": 0.84, "work_function_clean_and_covered_eV": [3.84, 4.03], "d_band_centre_of_the_clean_site_from_the_fermi_level_eV": {"Ti": 0.96}, "moments_muB": {"free_adsorbate": 1.0, "clean_slab": 0.0, "slab_with_the_adsorbate": 0.0, "of_which_on_the_adsorbate_by_hirshfeld": 0.0}, "vibrations": {"about": "Harmonic and unscaled. The slab is fixed but for atoms bonded to the adsorbate (unless 6.5 or more times as heavy as their partner), so some modes are partly the slab's. The zero-point change is with all of it fixed. The adsorbed list has only modes with over 12% of their kinetic energy on the adsorbate. Modes against the surface are rough, and those under 100 cm⁻¹ aren't listed.", "free_per_cm": [1294], "adsorbed_per_cm": [986, 825, 527, 352, 331, 312, 213, 162, 126], "change_of_zero_point_energy_on_adsorption_eV": 0.09}, "structure": {"about": "In Å, from the slab's nearest atom, with z along the outward normal.", "cell_ang": [[12.547, 0.0, 0.0], [-1.763, 12.492, 0.0], [0.0, 0.0, 23.0]], "adsorbate": ["C 1.11 1.22 0.86", "F 1.12 1.28 2.26"], "nearest_atoms_of_the_slab": ["Si 0.00 0.00 0.00", "Si 2.26 2.32 -0.11", "Ti -0.53 2.75 -0.11", "Ti 2.80 -0.30 -0.09", "Si 2.39 1.03 -2.20", "Si -0.23 1.47 -2.21", "Si 1.05 -2.36 -0.03", "Si -2.50 0.86 -0.02", "Si 4.72 2.08 -0.07", "Ti 0.63 -1.06 -2.22"]}}, "as_the_other_functionals_relaxed_it": {"rev-vdW-DF2": {"lattice_longer_by_percent": 0.6, "bond_from_its_C_to_Si_ang": 1.86}, "optB88-vdW": {"lattice_longer_by_percent": 1.0, "bond_from_its_C_to_Si_ang": 1.86}, "RPBE": {"lattice_longer_by_percent": 1.3, "bond_from_its_C_to_Si_ang": 1.88}}, "orbital_levels_from_the_vacuum_eV": {"about": "An empty level within 1.2 eV of the vacuum is left out.", "r²SCAN+rVV10": {"free_adsorbate": {"highest_filled": -5.08, "lowest_empty": -3.77}}}, "notes_on_the_results": {"doubts": ["In rev-vdW-DF2 an atom of the slab far from the adsorbate moved by 0.2 Å, so that value may depend on the size of the cell, and compare two forms of the slab.", "In RPBE an atom of the slab far from the adsorbate moved by 0.2 Å, so that value may depend on the size of the cell, and compare two forms of the slab."]}, "runs_below": "They are those on the slab with its adsorbate, and any that ran out of memory. The references' had like inputs, and are left out with their warnings. The first steps were stopped after six on purpose, which the DFT code can call a failure.", "run_times": ["relaxations with a learned potential, and not DFT (98 atoms): 26 s on one shared H100.", "search for poses with the learned potential PET-MAD-S 1.6.0 and D3 (98 atoms): 554 s on 16 vCPUs (Intel Xeon).", "r²SCAN+rVV10 first steps from several poses in the DFT code, 3 runs (98 atoms): 627 to 956 s each on 8 vCPUs (AMD EPYC, Intel Xeon).", "r²SCAN+rVV10 relaxation (98 atoms): 221 s on 8 vCPUs (AMD EPYC).", "r²SCAN+rVV10 forces at displaced structures, for vibrations, in the DFT code (98 atoms): 2,279 s on 8 vCPUs (AMD EPYC).", "r²SCAN+rVV10 single point (98 atoms): 2,041 s on 16 vCPUs (Intel Xeon).", "r²SCAN+rVV10 single point, 2 runs (98 atoms): 336 to 363 s each on 8 vCPUs (AMD EPYC).", "run in the DFT code that needed more memory: 457 s on 8 vCPUs (AMD EPYC).", "rev-vdW-DF2 relaxation, 2 runs (98 atoms): 133 to 724 s each on 8 vCPUs (AMD EPYC, Intel Xeon).", "rev-vdW-DF2 single point, 2 runs (98 atoms): 155 to 212 s each on 8 vCPUs (Intel Xeon).", "vdW-DF2 relaxation, 2 runs (98 atoms): 362 to 666 s each on 8 vCPUs (AMD EPYC, Intel Xeon).", "vdW-DF2 single point, 2 runs (98 atoms): 137 to 236 s each on 8 vCPUs (AMD EPYC, Intel Xeon).", "optB88-vdW relaxation, 2 runs (98 atoms): 195 to 437 s each on 8 vCPUs (AMD EPYC, Intel Xeon).", "optB88-vdW single point, 2 runs (98 atoms): 306 to 390 s each on 8 vCPUs (Intel Xeon).", "RPBE relaxation, 2 runs (98 atoms): 173 to 473 s each on 8 vCPUs (AMD EPYC, Intel Xeon).", "RPBE single point, 2 runs (98 atoms): 110 to 270 s each on 8 vCPUs (AMD EPYC, Intel Xeon)."]}